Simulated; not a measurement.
{"series": "On fluorides and fluorinated surfaces, a metal atom takes 3 OiPr in exchange for the surface's halide", "what_changes": "the surface", "about": "These values are gathered from the members' own records, and the series may have further members that aren't given here. A pair of members is compared in the methods that have both. The methods disagree on it if two put it in opposite orders, each by more than any stated margin, and it's otherwise too close to tell if one is within that margin. Signs are counted likewise. A percentage is null where the mean size is within the margin. Agreement between methods doesn't show that they're right.", "quantities": [{"quantity": "the energy to take up the last ligand from its acid, in eV", "methods_and_checks": ["A model of a step in thermal atomic layer etching. Materials and reagents are varied systematically, so this pair needn't be a known or workable etch. Each value is the energy of its equation's right side less the left, so a large positive one is a very unfavourable step. What isn't in square brackets is a gas. Each gas is the one written molecule, though some would condense or form dimers, as those of Al and Ga do strongly. Plane-wave PAW DFT, with no zero-point terms. Learned potentials proposed the structures, r²SCAN+rVV10 converged them, and any other method is a single point on those. RPBE has no dispersion term, so can put a state that dispersion binds, as it does a large adsorbed molecule, far too high. This sort missed our check against the temperatures at which chlorosilanes and TiCl₄ begin to etch fluoride powders, which tests only an order. Over 17 cases, the energy of an atom's whole removal from one flat face in r²SCAN+rVV10 put 28 of 38 like pairs (74%) in the measured order, where the mark was 75% and chance gives 50%. Those cases rest on seven slabs, and no other ligand or sort of surface was tested. With two or more ligands on the atom, one search alone can miss a far lower form. "], "members": [{"member": "GaF₃(01-12) at its fivefold site", "note": "[Ga with 2 OiPr] + iPrOH → [Ga with 3 OiPr] + HF. On the surface GaC₉H₂₁O₃F is held as an anion, with a Bader charge of -0.4. With 3 OiPr, the Ga atom has moved 3.9 Å from its site, and is already partly removed. OiPr is isopropoxide. By a learned potential, the surface with 3 OiPr on its Ga atom and 3 F fewer is metastable by about 1.5 eV. Its own record lists a doubt.", "r²SCAN+rVV10": 0.5, "HSE06-D3(BJ)": 0.39, "rev-vdW-DF2": 0.35, "RPBE": 0.82, "ωB97M-V": 0.43}, {"member": "HfF₄(100)", "note": "[Hf with 2 OiPr] + iPrOH → [Hf with 3 OiPr] + HF. OiPr is isopropoxide. By a learned potential, the surface with 3 OiPr on its Hf atom and 3 F fewer is metastable by about 0.8 eV.", "r²SCAN+rVV10": 0.72, "HSE06-D3(BJ)": 0.73, "RPBE": 1.64, "ωB97M-V": 0.62}, {"member": "InF₃(01-12)", "note": "[In with 2 OiPr] + iPrOH → [In with 3 OiPr] + HF. OiPr is isopropoxide. By a learned potential, the surface with 3 OiPr on its In atom and 3 F fewer is metastable by about 0.6 eV.", "r²SCAN+rVV10": 0.59, "HSE06-D3(BJ)": 0.59, "rev-vdW-DF2": 0.54, "RPBE": 1.36, "ωB97M-V": 0.52}, {"member": "LaF₃(0001)", "note": "[La with 2 OiPr] + iPrOH → [La with 3 OiPr] + HF. OiPr is isopropoxide.", "r²SCAN+rVV10": 0.45, "HSE06-D3(BJ)": 0.34, "rev-vdW-DF2": 0.46, "RPBE": 1.22, "ωB97M-V": 0.38}, {"member": "ScF₃(100) at its fivefold site", "note": "[Sc with 2 OiPr] + iPrOH → [Sc with 3 OiPr] + HF. With 3 OiPr, the Sc atom has moved 3.6 Å from its site, and is already partly removed. OiPr is isopropoxide. By a learned potential, the surface with 3 OiPr on its Sc atom and 3 F fewer is metastable by about 0.7 eV. Its own record lists a doubt.", "r²SCAN+rVV10": 0.74, "HSE06-D3(BJ)": 0.88, "rev-vdW-DF2": 0.79, "RPBE": 1.67, "ωB97M-V": 0.73}, {"member": "fluorinated bixbyite In₂O₃(111), with 3.4 F per nm²", "note": "[In with 2 OiPr] + iPrOH → [In with 3 OiPr] + HF. OiPr is isopropoxide.", "r²SCAN+rVV10": 0.17, "HSE06-D3(BJ)": 0.11, "rev-vdW-DF2": 0.22, "RPBE": 1.06, "ωB97M-V": 0.08}, {"member": "fluorinated monoclinic HfO₂(-111), with 18.3 F per nm²", "note": "[Hf with 2 OiPr] + iPrOH → [Hf with 3 OiPr] + HF. It starts from a rebuilt surface, 1.19 eV below the prepared one in r²SCAN+rVV10, in which the Hf atom has already come out onto the surface, 6.3 Å from its site, and has 6 F as neighbours. An O and an F have also traded sites 8 Å from that atom, which gives 0.2 eV of that gain. With 2 OiPr, 1 of the surface's own O has changed site. That state's energy includes this, on which the methods can differ much. With 2 OiPr, the Hf atom has moved 6.6 Å from its place in the rebuilt surface. With 3 OiPr, 1 of the surface's own O has changed site. That state's energy includes this, on which the methods can differ much. With 3 OiPr, the Hf atom has moved 6.5 Å from its place in the rebuilt surface. OiPr is isopropoxide. The whole face can rebuild to a lower form. Its own record lists a doubt.", "r²SCAN+rVV10": 0.11, "HSE06-D3(BJ)": 0.03, "rev-vdW-DF2": 0.1, "RPBE": 0.47, "ωB97M-V": 0.05}, {"member": "fluorinated monoclinic ZrO₂(-111), with 18.0 F per nm²", "note": "[Zr with 2 OiPr] + iPrOH → [Zr with 3 OiPr] + HF. It starts from a rebuilt surface, 0.85 eV below the prepared one in r²SCAN+rVV10, in which the Zr atom has already come out onto the surface, 6.4 Å from its site, and has 6 F as neighbours. An O and an F have also traded sites 8 Å from that atom, which gives 0.2 eV of that gain. With 2 OiPr, 1 of the surface's own O has changed site. That state's energy includes this, on which the methods can differ much. With 2 OiPr, the Zr atom has moved 6.6 Å from its place in the rebuilt surface. With 3 OiPr, 1 of the surface's own O has changed site. That state's energy includes this, on which the methods can differ much. With 3 OiPr, the Zr atom has moved 6.6 Å from its place in the rebuilt surface. OiPr is isopropoxide. The whole face can rebuild to a lower form. Its own record lists a doubt.", "r²SCAN+rVV10": 0.1, "HSE06-D3(BJ)": 0.01, "rev-vdW-DF2": 0.08, "ωB97M-V": 0.05}, {"member": "fluorinated rutile SnO₂(110), with 9.3 F per nm²", "note": "[Sn with 2 OiPr] + iPrOH → [Sn with 3 OiPr] + HF. With 2 OiPr, 1 of the surface's own O has changed site. That state's energy includes this, on which the methods can differ much. With 3 OiPr, 2 of the surface's own O have changed site. That state's energy includes this, on which the methods can differ much. With 3 OiPr, the Sn atom has moved 2.6 Å from its site, and is already partly removed. OiPr is isopropoxide. By a learned potential, the surface with 3 OiPr on its Sn atom and 3 F fewer is metastable by about 2.6 eV. Its own record lists a doubt.", "r²SCAN+rVV10": 0.58, "HSE06-D3(BJ)": 0.35, "rev-vdW-DF2": 0.4, "RPBE": 0.41}, {"member": "fluorinated α-Al₂O₃(0001), with 10.2 F per nm²", "note": "[Al with 2 OiPr] + iPrOH → [Al with 3 OiPr] + HF. It starts from a rebuilt surface, 0.97 eV below the prepared one in r²SCAN+rVV10, in which the Al atom has moved 5.5 Å and has 3 F and 3 O as neighbours. OiPr is isopropoxide. Its own record lists a doubt.", "r²SCAN+rVV10": 0.14, "HSE06-D3(BJ)": 0.04, "rev-vdW-DF2": 0.13, "RPBE": 0.89, "ωB97M-V": 0.01}, {"member": "fluorinated α-Al₂O₃(0001), with 15.3 F per nm²", "note": "[Al with 2 OiPr] + iPrOH → [Al with 3 OiPr] + HF. OiPr is isopropoxide. By a learned potential, the surface with 3 OiPr on its Al atom and 3 F fewer is metastable by about 1.1 eV. Its own record lists a doubt.", "r²SCAN+rVV10": 1.55, "HSE06-D3(BJ)": 1.5, "rev-vdW-DF2": 1.54, "RPBE": 2.56, "ωB97M-V": 1.41}, {"member": "fluorinated β-Ga₂O₃(010), with 11.6 F per nm²", "note": "[Ga with 2 OiPr] + iPrOH → [Ga with 3 OiPr] + HF. With 3 OiPr, a ligand is mainly bonded to a neighbouring Ga atom. OiPr is isopropoxide. By a learned potential, the surface with 3 OiPr on its Ga atom and 3 F fewer is metastable by about 0.8 eV. The whole face can rebuild to a lower form.", "r²SCAN+rVV10": 0.52, "HSE06-D3(BJ)": 0.47, "rev-vdW-DF2": 0.46, "RPBE": 1.23, "ωB97M-V": 0.43}, {"member": "α-AlF₃(01-12) at its fivefold site", "note": "[Al with 2 OiPr] + iPrOH → [Al with 3 OiPr] + HF. With 2 OiPr, 1 of the surface's own F has gone to a new site, and that state's energy includes this, on which the methods can differ much. With 3 OiPr, the Al atom has moved 3.3 Å from its site, and is already partly removed. OiPr is isopropoxide. By a learned potential, the surface with 3 OiPr on its Al atom and 3 F fewer is metastable by about 1.1 eV.", "r²SCAN+rVV10": 0.89, "HSE06-D3(BJ)": 0.74, "rev-vdW-DF2": 0.72, "RPBE": 0.94, "ωB97M-V": 0.8}, {"member": "α-AlF₃(01-12) at its sixfold site", "note": "[Al with 2 OiPr] + iPrOH → [Al with 3 OiPr] + HF. With 3 OiPr, the Al atom has moved 3.1 Å from its site, and is already partly removed. OiPr is isopropoxide. By a learned potential, the surface with 3 OiPr on its Al atom and 3 F fewer is metastable by about 0.8 eV.", "r²SCAN+rVV10": 1.14, "HSE06-D3(BJ)": 0.86, "rev-vdW-DF2": 0.79, "RPBE": 0.45, "ωB97M-V": 0.95}, {"member": "α-AlF₃(01-12) with one added AlF₃ unit", "note": "[Al with 2 OiPr] + iPrOH → [Al with 3 OiPr] + HF. OiPr is isopropoxide.", "r²SCAN+rVV10": 0.29, "HSE06-D3(BJ)": 0.25, "rev-vdW-DF2": 0.29, "RPBE": 1.09, "ωB97M-V": 0.19}, {"member": "β-ZrF₄(100)", "note": "[Zr with 2 OiPr] + iPrOH → [Zr with 3 OiPr] + HF. With 3 OiPr, a ligand is mainly bonded to a neighbouring Zr atom. OiPr is isopropoxide. By a learned potential, the surface with 3 OiPr on its Zr atom and 3 F fewer is metastable by about 0.6 eV.", "r²SCAN+rVV10": 0.69, "HSE06-D3(BJ)": 0.67, "rev-vdW-DF2": 0.7, "RPBE": 1.54, "ωB97M-V": 0.61}, {"member": "β-ZrF₄(100) with one added ZrF₄ unit", "note": "[Zr with 2 OiPr] + iPrOH → [Zr with 3 OiPr] + HF. It starts from a rebuilt surface, 0.06 eV below the prepared one in r²SCAN+rVV10, in which the Zr atom has 6 F as neighbours. HSE06-D3(BJ), rev-vdW-DF2 and above all RPBE put the prepared surface below the rebuilt one, which shifts their values wherever only one side is rebuilt. With 2 OiPr, the Zr atom has moved 2.9 Å from its place in the rebuilt surface. With 3 OiPr, the Zr atom has moved 2.9 Å from its place in the rebuilt surface. OiPr is isopropoxide.", "r²SCAN+rVV10": 0.17, "HSE06-D3(BJ)": 0.1, "rev-vdW-DF2": 0.17, "ωB97M-V": 0.12}]}, {"quantity": "the energy for the atom to leave with its ligands, in eV", "methods_and_checks": ["A model of a step in thermal atomic layer etching. Materials and reagents are varied systematically, so this pair needn't be a known or workable etch. Each value is the energy of its equation's right side less the left, so a large positive one is a very unfavourable step. What isn't in square brackets is a gas. Each gas is the one written molecule, though some would condense or form dimers, as those of Al and Ga do strongly. Plane-wave PAW DFT, with no zero-point terms. Learned potentials proposed the structures, r²SCAN+rVV10 converged them, and any other method is a single point on those. RPBE has no dispersion term, so can put a state that dispersion binds, as it does a large adsorbed molecule, far too high. This sort missed our check against the temperatures at which chlorosilanes and TiCl₄ begin to etch fluoride powders, which tests only an order. Over 17 cases, the energy of an atom's whole removal from one flat face in r²SCAN+rVV10 put 28 of 38 like pairs (74%) in the measured order, where the mark was 75% and chance gives 50%. Those cases rest on seven slabs, and no other ligand or sort of surface was tested. With two or more ligands on the atom, one search alone can miss a far lower form. "], "members": [{"member": "GaF₃(01-12) at its fivefold site", "note": "[Ga with 3 OiPr] → [vacancy] + Ga(OiPr)₃. On the surface GaC₉H₂₁O₃F is held as an anion, with a Bader charge of -0.4. With 3 OiPr, the Ga atom has moved 3.9 Å from its site, and is already partly removed. By a learned potential, the surface with 3 OiPr on its Ga atom and 3 F fewer is metastable by about 1.5 eV. In r²SCAN+rVV10 the vacancy can heal by 1.1 eV. Its own record lists a doubt.", "r²SCAN+rVV10": 4.92, "HSE06-D3(BJ)": 4.36, "rev-vdW-DF2": 3.98, "RPBE": 0.94, "ωB97M-V": 4.89}, {"member": "HfF₄(100)", "note": "[Hf with 3 OiPr] → [vacancy] + HfF(OiPr)₃. By a learned potential, the surface with 3 OiPr on its Hf atom and 3 F fewer is metastable by about 0.8 eV.", "r²SCAN+rVV10": 4.21, "HSE06-D3(BJ)": 3.67, "rev-vdW-DF2": 3.1, "RPBE": -0.41, "ωB97M-V": 4.31}, {"member": "InF₃(01-12)", "note": "[In with 3 OiPr] → [vacancy] + In(OiPr)₃. By a learned potential, the surface with 3 OiPr on its In atom and 3 F fewer is metastable by about 0.6 eV.", "r²SCAN+rVV10": 4.87, "HSE06-D3(BJ)": 4.44, "rev-vdW-DF2": 3.84, "RPBE": 0.81, "ωB97M-V": 4.87}, {"member": "LaF₃(0001)", "note": "[La with 3 OiPr] → [vacancy] + La(OiPr)₃.", "r²SCAN+rVV10": 7.03, "HSE06-D3(BJ)": 6.75, "rev-vdW-DF2": 5.91, "RPBE": 1.83, "ωB97M-V": 7.41}, {"member": "ScF₃(100) at its fivefold site", "note": "[Sc with 3 OiPr] → [vacancy] + Sc(OiPr)₃. With 3 OiPr, the Sc atom has moved 3.6 Å from its site, and is already partly removed. By a learned potential, the surface with 3 OiPr on its Sc atom and 3 F fewer is metastable by about 0.7 eV. In r²SCAN+rVV10 the vacancy can heal by 0.5 eV. Its own record lists a doubt.", "r²SCAN+rVV10": 5.23, "HSE06-D3(BJ)": 5.34, "rev-vdW-DF2": 4.68, "RPBE": 2.46, "ωB97M-V": 5.28}, {"member": "fluorinated bixbyite In₂O₃(111), with 3.4 F per nm²", "note": "[In with 3 OiPr] → [vacancy] + In(OiPr)₃.", "r²SCAN+rVV10": 7.44, "HSE06-D3(BJ)": 7.15, "rev-vdW-DF2": 6.21, "RPBE": 2.78, "ωB97M-V": 7.73}, {"member": "fluorinated monoclinic HfO₂(-111), with 18.3 F per nm²", "note": "[Hf with 3 OiPr] → [vacancy] + HfF(OiPr)₃. It starts from a rebuilt surface, 1.19 eV below the prepared one in r²SCAN+rVV10, in which the Hf atom has already come out onto the surface, 6.3 Å from its site, and has 6 F as neighbours. An O and an F have also traded sites 8 Å from that atom, which gives 0.2 eV of that gain. With 3 OiPr, 1 of the surface's own O has changed site. That state's energy includes this, on which the methods can differ much. With 3 OiPr, the Hf atom has moved 6.5 Å from its place in the rebuilt surface. The whole face can rebuild to a lower form. Its own record lists a doubt.", "r²SCAN+rVV10": 4.31, "HSE06-D3(BJ)": 3.94, "rev-vdW-DF2": 3.25, "RPBE": -0.26, "ωB97M-V": 4.52}, {"member": "fluorinated monoclinic ZrO₂(-111), with 18.0 F per nm²", "note": "[Zr with 3 OiPr] → [vacancy] + ZrF(OiPr)₃. It starts from a rebuilt surface, 0.85 eV below the prepared one in r²SCAN+rVV10, in which the Zr atom has already come out onto the surface, 6.4 Å from its site, and has 6 F as neighbours. An O and an F have also traded sites 8 Å from that atom, which gives 0.2 eV of that gain. With 3 OiPr, 1 of the surface's own O has changed site. That state's energy includes this, on which the methods can differ much. With 3 OiPr, the Zr atom has moved 6.6 Å from its place in the rebuilt surface. The whole face can rebuild to a lower form. Its own record lists a doubt.", "r²SCAN+rVV10": 4.12, "HSE06-D3(BJ)": 3.9, "rev-vdW-DF2": 3.21, "RPBE": -0.3, "ωB97M-V": 4.34}, {"member": "fluorinated rutile SnO₂(110), with 9.3 F per nm²", "note": "[Sn with 3 OiPr] → [vacancy] + SnF(OiPr)₃. With 3 OiPr, 2 of the surface's own O have changed site. That state's energy includes this, on which the methods can differ much. With 3 OiPr, the Sn atom has moved 2.6 Å from its site, and is already partly removed. By a learned potential, the surface with 3 OiPr on its Sn atom and 3 F fewer is metastable by about 2.6 eV. Its own record lists a doubt.", "r²SCAN+rVV10": 4.15, "HSE06-D3(BJ)": 4.17, "rev-vdW-DF2": 3.38, "RPBE": 0.89}, {"member": "fluorinated α-Al₂O₃(0001), with 10.2 F per nm²", "note": "[Al with 3 OiPr] → [vacancy] + Al(OiPr)₃. It starts from a rebuilt surface, 0.97 eV below the prepared one in r²SCAN+rVV10, in which the Al atom has moved 5.5 Å and has 3 F and 3 O as neighbours. Its own record lists a doubt.", "r²SCAN+rVV10": 6.8, "HSE06-D3(BJ)": 6.83, "rev-vdW-DF2": 6.13, "RPBE": 3.47, "ωB97M-V": 6.87}, {"member": "fluorinated α-Al₂O₃(0001), with 15.3 F per nm²", "note": "[Al with 3 OiPr] → [vacancy] + Al(OiPr)₃. By a learned potential, the surface with 3 OiPr on its Al atom and 3 F fewer is metastable by about 1.1 eV. Its own record lists a doubt.", "r²SCAN+rVV10": 3.56, "HSE06-D3(BJ)": 3.47, "rev-vdW-DF2": 2.68, "RPBE": -1.11, "ωB97M-V": 3.7}, {"member": "fluorinated β-Ga₂O₃(010), with 11.6 F per nm²", "note": "[Ga with 3 OiPr] → [vacancy] + Ga(OiPr)₃. With 3 OiPr, a ligand is mainly bonded to a neighbouring Ga atom. By a learned potential, the surface with 3 OiPr on its Ga atom and 3 F fewer is metastable by about 0.8 eV. In r²SCAN+rVV10 the vacancy can heal by 1.2 eV. The whole face can rebuild to a lower form.", "r²SCAN+rVV10": 5.67, "HSE06-D3(BJ)": 5.13, "rev-vdW-DF2": 4.65, "RPBE": 1.22, "ωB97M-V": 5.78}, {"member": "α-AlF₃(01-12) at its fivefold site", "note": "[Al with 3 OiPr] → [vacancy] + Al(OiPr)₃. With 3 OiPr, the Al atom has moved 3.3 Å from its site, and is already partly removed. By a learned potential, the surface with 3 OiPr on its Al atom and 3 F fewer is metastable by about 1.1 eV. In r²SCAN+rVV10 the vacancy can heal by 0.7 eV.", "r²SCAN+rVV10": 5.36, "HSE06-D3(BJ)": 4.93, "rev-vdW-DF2": 4.58, "RPBE": 1.78, "ωB97M-V": 5.32}, {"member": "α-AlF₃(01-12) at its sixfold site", "note": "[Al with 3 OiPr] → [vacancy] + Al(OiPr)₃. With 3 OiPr, the Al atom has moved 3.1 Å from its site, and is already partly removed. By a learned potential, the surface with 3 OiPr on its Al atom and 3 F fewer is metastable by about 0.8 eV. In r²SCAN+rVV10 the vacancy can heal by 0.8 eV.", "r²SCAN+rVV10": 5.76, "HSE06-D3(BJ)": 5.42, "rev-vdW-DF2": 5.03, "RPBE": 2.71, "ωB97M-V": 5.7}, {"member": "α-AlF₃(01-12) with one added AlF₃ unit", "note": "[Al with 3 OiPr] → [vacancy] + Al(OiPr)₃.", "r²SCAN+rVV10": 4.95, "HSE06-D3(BJ)": 4.59, "rev-vdW-DF2": 4.2, "RPBE": 1.34, "ωB97M-V": 4.94}, {"member": "β-ZrF₄(100)", "note": "[Zr with 3 OiPr] → [vacancy] + ZrF(OiPr)₃. With 3 OiPr, a ligand is mainly bonded to a neighbouring Zr atom. By a learned potential, the surface with 3 OiPr on its Zr atom and 3 F fewer is metastable by about 0.6 eV.", "r²SCAN+rVV10": 4.06, "HSE06-D3(BJ)": 3.6, "rev-vdW-DF2": 3.03, "RPBE": -0.48, "ωB97M-V": 4.13}, {"member": "β-ZrF₄(100) with one added ZrF₄ unit", "note": "[Zr with 3 OiPr] → [vacancy] + ZrF(OiPr)₃. It starts from a rebuilt surface, 0.06 eV below the prepared one in r²SCAN+rVV10, in which the Zr atom has 6 F as neighbours. HSE06-D3(BJ), rev-vdW-DF2 and above all RPBE put the prepared surface below the rebuilt one, which shifts their values wherever only one side is rebuilt. With 3 OiPr, the Zr atom has moved 2.9 Å from its place in the rebuilt surface.", "r²SCAN+rVV10": 3.27, "HSE06-D3(BJ)": 2.78, "rev-vdW-DF2": 2.46, "ωB97M-V": 3.26}]}, {"quantity": "the energy of the whole removal from this site, in eV", "methods_and_checks": ["A model of a step in thermal atomic layer etching. Materials and reagents are varied systematically, so this pair needn't be a known or workable etch. Each value is the energy of its equation's right side less the left, so a large positive one is a very unfavourable step. What isn't in square brackets is a gas. Each gas is the one written molecule, though some would condense or form dimers, as those of Al and Ga do strongly. Plane-wave PAW DFT, with no zero-point terms. Learned potentials proposed the structures, r²SCAN+rVV10 converged them, and any other method is a single point on those. RPBE has no dispersion term, so can put a state that dispersion binds, as it does a large adsorbed molecule, far too high. This sort missed our check against the temperatures at which chlorosilanes and TiCl₄ begin to etch fluoride powders, which tests only an order. Over 17 cases, the energy of an atom's whole removal from one flat face in r²SCAN+rVV10 put 28 of 38 like pairs (74%) in the measured order, where the mark was 75% and chance gives 50%. Those cases rest on seven slabs, and no other ligand or sort of surface was tested. With two or more ligands on the atom, one search alone can miss a far lower form. "], "members": [{"member": "GaF₃(01-12) at its fivefold site", "note": "[surface] + 3 iPrOH → [vacancy] + Ga(OiPr)₃ + 3 HF. In r²SCAN+rVV10 the vacancy can heal by 1.1 eV. Its own record lists a doubt.", "r²SCAN+rVV10": 5.42, "HSE06-D3(BJ)": 4.87, "rev-vdW-DF2": 4.33, "RPBE": 3.28, "ωB97M-V": 5.2}, {"member": "HfF₄(100)", "note": "[surface] + 3 iPrOH → [vacancy] + HfF(OiPr)₃ + 3 HF.", "r²SCAN+rVV10": 4.87, "HSE06-D3(BJ)": 4.26, "rev-vdW-DF2": 3.83, "RPBE": 2.36, "ωB97M-V": 4.8}, {"member": "InF₃(01-12)", "note": "[surface] + 3 iPrOH → [vacancy] + In(OiPr)₃ + 3 HF.", "r²SCAN+rVV10": 5.63, "HSE06-D3(BJ)": 5.15, "rev-vdW-DF2": 4.54, "RPBE": 3.67, "ωB97M-V": 5.48}, {"member": "LaF₃(0001)", "note": "[surface] + 3 iPrOH → [vacancy] + La(OiPr)₃ + 3 HF.", "r²SCAN+rVV10": 8.24, "HSE06-D3(BJ)": 7.64, "rev-vdW-DF2": 7.15, "RPBE": 5.18, "ωB97M-V": 8.41}, {"member": "ScF₃(100) at its fivefold site", "note": "[surface] + 3 iPrOH → [vacancy] + Sc(OiPr)₃ + 3 HF. In r²SCAN+rVV10 the vacancy can heal by 0.5 eV. Its own record lists a doubt.", "r²SCAN+rVV10": 6.65, "HSE06-D3(BJ)": 6.98, "rev-vdW-DF2": 6.3, "RPBE": 6.34, "ωB97M-V": 6.64}, {"member": "fluorinated bixbyite In₂O₃(111), with 3.4 F per nm²", "note": "[surface] + 3 iPrOH → [vacancy] + In(OiPr)₃ + 3 HF.", "r²SCAN+rVV10": 7.42, "HSE06-D3(BJ)": 6.91, "rev-vdW-DF2": 6.23, "RPBE": 5.06, "ωB97M-V": 7.48}, {"member": "fluorinated monoclinic HfO₂(-111), with 18.3 F per nm²", "note": "[surface] + 3 iPrOH → [vacancy] + HfF(OiPr)₃ + 3 HF. It starts from a rebuilt surface, 1.19 eV below the prepared one in r²SCAN+rVV10, in which the Hf atom has already come out onto the surface, 6.3 Å from its site, and has 6 F as neighbours. An O and an F have also traded sites 8 Å from that atom, which gives 0.2 eV of that gain. The whole face can rebuild to a lower form. Its own record lists a doubt.", "r²SCAN+rVV10": 4.0, "HSE06-D3(BJ)": 3.62, "rev-vdW-DF2": 3.33, "RPBE": 2.58, "ωB97M-V": 3.98}, {"member": "fluorinated monoclinic ZrO₂(-111), with 18.0 F per nm²", "note": "[surface] + 3 iPrOH → [vacancy] + ZrF(OiPr)₃ + 3 HF. It starts from a rebuilt surface, 0.85 eV below the prepared one in r²SCAN+rVV10, in which the Zr atom has already come out onto the surface, 6.4 Å from its site, and has 6 F as neighbours. An O and an F have also traded sites 8 Å from that atom, which gives 0.2 eV of that gain. The whole face can rebuild to a lower form. Its own record lists a doubt.", "r²SCAN+rVV10": 3.92, "HSE06-D3(BJ)": 3.52, "rev-vdW-DF2": 3.27, "RPBE": 2.46, "ωB97M-V": 3.87}, {"member": "fluorinated rutile SnO₂(110), with 9.3 F per nm²", "note": "[surface] + 3 iPrOH → [vacancy] + SnF(OiPr)₃ + 3 HF. Its own record lists a doubt.", "r²SCAN+rVV10": 6.58, "HSE06-D3(BJ)": 6.3, "rev-vdW-DF2": 5.25, "RPBE": 3.73, "ωB97M-V": 6.57}, {"member": "fluorinated α-Al₂O₃(0001), with 10.2 F per nm²", "note": "[surface] + 3 iPrOH → [vacancy] + Al(OiPr)₃ + 3 HF. It starts from a rebuilt surface, 0.97 eV below the prepared one in r²SCAN+rVV10, in which the Al atom has moved 5.5 Å and has 3 F and 3 O as neighbours. Its own record lists a doubt.", "r²SCAN+rVV10": 5.95, "HSE06-D3(BJ)": 5.67, "rev-vdW-DF2": 5.31, "RPBE": 4.62, "ωB97M-V": 5.71}, {"member": "fluorinated α-Al₂O₃(0001), with 15.3 F per nm²", "note": "[surface] + 3 iPrOH → [vacancy] + Al(OiPr)₃ + 3 HF. Its own record lists a doubt.", "r²SCAN+rVV10": 6.35, "HSE06-D3(BJ)": 5.99, "rev-vdW-DF2": 5.43, "RPBE": 4.2, "ωB97M-V": 6.08}, {"member": "fluorinated β-Ga₂O₃(010), with 11.6 F per nm²", "note": "[surface] + 3 iPrOH → [vacancy] + Ga(OiPr)₃ + 3 HF. In r²SCAN+rVV10 the vacancy can heal by 1.2 eV. The whole face can rebuild to a lower form.", "r²SCAN+rVV10": 5.64, "HSE06-D3(BJ)": 4.99, "rev-vdW-DF2": 4.58, "RPBE": 3.21, "ωB97M-V": 5.55}, {"member": "α-AlF₃(01-12) at its fivefold site", "note": "[surface] + 3 iPrOH → [vacancy] + Al(OiPr)₃ + 3 HF. In r²SCAN+rVV10 the vacancy can heal by 0.7 eV.", "r²SCAN+rVV10": 7.18, "HSE06-D3(BJ)": 6.62, "rev-vdW-DF2": 6.18, "RPBE": 4.99, "ωB97M-V": 6.88}, {"member": "α-AlF₃(01-12) at its sixfold site", "note": "[surface] + 3 iPrOH → [vacancy] + Al(OiPr)₃ + 3 HF. In r²SCAN+rVV10 the vacancy can heal by 0.8 eV.", "r²SCAN+rVV10": 7.25, "HSE06-D3(BJ)": 6.69, "rev-vdW-DF2": 6.24, "RPBE": 5.07, "ωB97M-V": 6.94}, {"member": "α-AlF₃(01-12) with one added AlF₃ unit", "note": "[surface] + 3 iPrOH → [vacancy] + Al(OiPr)₃ + 3 HF.", "r²SCAN+rVV10": 5.0, "HSE06-D3(BJ)": 4.58, "rev-vdW-DF2": 4.28, "RPBE": 3.57, "ωB97M-V": 4.73}, {"member": "β-ZrF₄(100)", "note": "[surface] + 3 iPrOH → [vacancy] + ZrF(OiPr)₃ + 3 HF.", "r²SCAN+rVV10": 4.71, "HSE06-D3(BJ)": 4.16, "rev-vdW-DF2": 3.73, "RPBE": 2.22, "ωB97M-V": 4.66}, {"member": "β-ZrF₄(100) with one added ZrF₄ unit", "note": "[surface] + 3 iPrOH → [vacancy] + ZrF(OiPr)₃ + 3 HF. It starts from a rebuilt surface, 0.06 eV below the prepared one in r²SCAN+rVV10, in which the Zr atom has 6 F as neighbours. HSE06-D3(BJ), rev-vdW-DF2 and above all RPBE put the prepared surface below the rebuilt one, which shifts their values wherever only one side is rebuilt.", "r²SCAN+rVV10": 3.36, "HSE06-D3(BJ)": 2.6, "rev-vdW-DF2": 2.38, "RPBE": 0.7, "ωB97M-V": 3.29}], "agreement": {"margin": 0.03, "all methods but RPBE": {"on_each_member's_sign": {"agree": 17, "disagree": 0}, "on_each_pair's_order": {"agree": 128, "disagree": 7, "too_close_to_tell": 1}}, "all methods": {"on_each_member's_sign": {"agree": 17, "disagree": 0}, "on_each_pair's_order": {"agree": 119, "disagree": 16, "too_close_to_tell": 1}}, "HSE06-D3(BJ) against r²SCAN+rVV10": {"on_each_member's_sign": {"agree": 17, "disagree": 0}, "on_each_pair's_order": {"agree": 132, "disagree": 3, "too_close_to_tell": 1}, "mean_difference": -0.448, "mean_absolute_difference_as_percent_of_the_mean_size": 8.4, "mean_absolute_difference_in_changes_between_members_as_percent_of_their_mean_size": 14.6}, "rev-vdW-DF2 against r²SCAN+rVV10": {"on_each_member's_sign": {"agree": 17, "disagree": 0}, "on_each_pair's_order": {"agree": 129, "disagree": 5, "too_close_to_tell": 2}, "mean_difference": -0.93, "mean_absolute_difference_as_percent_of_the_mean_size": 16.1, "mean_absolute_difference_in_changes_between_members_as_percent_of_their_mean_size": 16.9}, "ωB97M-V against r²SCAN+rVV10": {"on_each_member's_sign": {"agree": 17, "disagree": 0}, "on_each_pair's_order": {"agree": 134, "disagree": 1, "too_close_to_tell": 1}, "mean_difference": -0.112, "mean_absolute_difference_as_percent_of_the_mean_size": 2.4, "mean_absolute_difference_in_changes_between_members_as_percent_of_their_mean_size": 9.9}, "RPBE against r²SCAN+rVV10": {"on_each_member's_sign": {"agree": 17, "disagree": 0}, "on_each_pair's_order": {"agree": 120, "disagree": 14, "too_close_to_tell": 2}, "mean_difference": -2.05, "mean_absolute_difference_as_percent_of_the_mean_size": 35.6, "mean_absolute_difference_in_changes_between_members_as_percent_of_their_mean_size": 47.1}}}, {"quantity": "the energy of the whole removal from the bulk crystal, in eV", "methods_and_checks": ["A model of a step in thermal atomic layer etching. Materials and reagents are varied systematically, so this pair needn't be a known or workable etch. Each value is the energy of its equation's right side less the left, so a large positive one is a very unfavourable step. What isn't in square brackets is a gas. Each gas is the one written molecule, though some would condense or form dimers, as those of Al and Ga do strongly. Plane-wave PAW DFT, with no zero-point terms. Learned potentials proposed the structures, r²SCAN+rVV10 converged them, and any other method is a single point on those. RPBE has no dispersion term, so can put a state that dispersion binds, as it does a large adsorbed molecule, far too high. This sort missed our check against the temperatures at which chlorosilanes and TiCl₄ begin to etch fluoride powders, which tests only an order. Over 17 cases, the energy of an atom's whole removal from one flat face in r²SCAN+rVV10 put 28 of 38 like pairs (74%) in the measured order, where the mark was 75% and chance gives 50%. Those cases rest on seven slabs, and no other ligand or sort of surface was tested. With two or more ligands on the atom, one search alone can miss a far lower form. "], "members": [{"member": "GaF₃(01-12) at its fivefold site", "note": "[Ga's share of the crystal] + 3 iPrOH → Ga(OiPr)₃ + 3 HF. It doesn't depend on the face. Its own record lists a doubt.", "r²SCAN+rVV10": 3.59, "HSE06-D3(BJ)": 3.17, "rev-vdW-DF2": 2.81, "RPBE": 2.14, "ωB97M-V": 3.4}, {"member": "HfF₄(100)", "note": "[Hf's share of the crystal] + 3 iPrOH → HfF(OiPr)₃ + 3 HF. It doesn't depend on the face.", "r²SCAN+rVV10": 3.95, "HSE06-D3(BJ)": 3.42, "rev-vdW-DF2": 3.12, "RPBE": 2.04, "ωB97M-V": 3.89}, {"member": "InF₃(01-12)", "note": "[In's share of the crystal] + 3 iPrOH → In(OiPr)₃ + 3 HF. It doesn't depend on the face.", "r²SCAN+rVV10": 4.44, "HSE06-D3(BJ)": 4.07, "rev-vdW-DF2": 3.63, "RPBE": 3.13, "ωB97M-V": 4.31}, {"member": "LaF₃(0001)", "note": "[La's share of the crystal] + 3 iPrOH → La(OiPr)₃ + 3 HF. It doesn't depend on the face.", "r²SCAN+rVV10": 6.51, "HSE06-D3(BJ)": 6.17, "rev-vdW-DF2": 5.76, "RPBE": 4.52, "ωB97M-V": 6.64}, {"member": "ScF₃(100) at its fivefold site", "note": "[Sc's share of the crystal] + 3 iPrOH → Sc(OiPr)₃ + 3 HF. It doesn't depend on the face. Its own record lists a doubt.", "r²SCAN+rVV10": 5.37, "HSE06-D3(BJ)": 5.15, "rev-vdW-DF2": 4.79, "RPBE": 4.24, "ωB97M-V": 5.34}, {"member": "α-AlF₃(01-12) at its fivefold site", "note": "[Al's share of the crystal] + 3 iPrOH → Al(OiPr)₃ + 3 HF. It doesn't depend on the face.", "r²SCAN+rVV10": 4.92, "HSE06-D3(BJ)": 4.52, "rev-vdW-DF2": 4.25, "RPBE": 3.57, "ωB97M-V": 4.67}, {"member": "α-AlF₃(01-12) at its sixfold site", "note": "[Al's share of the crystal] + 3 iPrOH → Al(OiPr)₃ + 3 HF. It doesn't depend on the face.", "r²SCAN+rVV10": 4.92, "HSE06-D3(BJ)": 4.52, "rev-vdW-DF2": 4.25, "RPBE": 3.57, "ωB97M-V": 4.67}, {"member": "α-AlF₃(01-12) with one added AlF₃ unit", "note": "[Al's share of the crystal] + 3 iPrOH → Al(OiPr)₃ + 3 HF. It doesn't depend on the face.", "r²SCAN+rVV10": 4.92, "HSE06-D3(BJ)": 4.52, "rev-vdW-DF2": 4.25, "RPBE": 3.57, "ωB97M-V": 4.67}, {"member": "β-ZrF₄(100)", "note": "[Zr's share of the crystal] + 3 iPrOH → ZrF(OiPr)₃ + 3 HF. It doesn't depend on the face.", "r²SCAN+rVV10": 3.86, "HSE06-D3(BJ)": 3.35, "rev-vdW-DF2": 3.06, "RPBE": 1.94, "ωB97M-V": 3.79}, {"member": "β-ZrF₄(100) with one added ZrF₄ unit", "note": "[Zr's share of the crystal] + 3 iPrOH → ZrF(OiPr)₃ + 3 HF. It doesn't depend on the face.", "r²SCAN+rVV10": 3.86, "HSE06-D3(BJ)": 3.35, "rev-vdW-DF2": 3.06, "RPBE": 1.94, "ωB97M-V": 3.79}], "agreement": {"margin": 0.03, "all methods but RPBE": {"on_each_member's_sign": {"agree": 10, "disagree": 0}, "on_each_pair's_order": {"agree": 41, "disagree": 0, "too_close_to_tell": 4}}, "all methods": {"on_each_member's_sign": {"agree": 10, "disagree": 0}, "on_each_pair's_order": {"agree": 38, "disagree": 3, "too_close_to_tell": 4}}, "HSE06-D3(BJ) against r²SCAN+rVV10": {"on_each_member's_sign": {"agree": 10, "disagree": 0}, "on_each_pair's_order": {"agree": 41, "disagree": 0, "too_close_to_tell": 4}, "mean_difference": -0.41, "mean_absolute_difference_as_percent_of_the_mean_size": 8.8, "mean_absolute_difference_in_changes_between_members_as_percent_of_their_mean_size": 10.4}, "rev-vdW-DF2 against r²SCAN+rVV10": {"on_each_member's_sign": {"agree": 10, "disagree": 0}, "on_each_pair's_order": {"agree": 41, "disagree": 0, "too_close_to_tell": 4}, "mean_difference": -0.736, "mean_absolute_difference_as_percent_of_the_mean_size": 15.9, "mean_absolute_difference_in_changes_between_members_as_percent_of_their_mean_size": 9.4}, "ωB97M-V against r²SCAN+rVV10": {"on_each_member's_sign": {"agree": 10, "disagree": 0}, "on_each_pair's_order": {"agree": 41, "disagree": 0, "too_close_to_tell": 4}, "mean_difference": -0.117, "mean_absolute_difference_as_percent_of_the_mean_size": 3.1, "mean_absolute_difference_in_changes_between_members_as_percent_of_their_mean_size": 13.9}, "RPBE against r²SCAN+rVV10": {"on_each_member's_sign": {"agree": 10, "disagree": 0}, "on_each_pair's_order": {"agree": 38, "disagree": 3, "too_close_to_tell": 4}, "mean_difference": -1.57, "mean_absolute_difference_as_percent_of_the_mean_size": 33.8, "mean_absolute_difference_in_changes_between_members_as_percent_of_their_mean_size": 36.5}}}]}